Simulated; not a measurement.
{"formula": "TmNi10Si2", "space_group": "P4/nmm", "property": "plasma frequency and Fermi velocity", "method": {"name": "r²SCAN", "program": "Our DFT code and BoltzTraP2 26.3.1", "known_error": "In our tests on 28 metals, its plasma frequencies missed the measured ones by 13% in the median and were mostly too high, most of all in the magnets Fe and FeSn, at 1.7 and 2.6 times the measured."}, "notes": ["BoltzTraP2 interpolated the bands from 1179 irreducible k-points. The sums over the Fermi surface are at 300 K, without spin–orbit coupling. The plasma frequency is Drude's, unscreened. All electrons are taken to have one mean free path λ, which isn't calculated. Correlations that make electrons heavier are left out.", "These are the figures of the magnetic order that is given, and can change much with that order.", "The remaining notes are on the crystal's structure and ground state.", "Tm is calculated as trivalent, with its 4f electrons held in the core, so their moment and levels are left out. Its PAW file is pslibrary's, regenerated with an added f projector that was set by agreement with VASP."], "caution": "The crystal's structure or ground state is in some doubt; see the notes after the results.", "structure": {"origin_choice": 2, "cell": {"a": 8.059, "c": 4.624}, "sites": [["Tm", "2c", 0.25, 0.25, 0.2206], ["Ni", "4d", 0, 0, 0], ["Ni", "8i", 0.25, 0.0272, 0.7295], ["Ni", "8i", 0.25, 0.6026, 0.2391], ["Si", "4e", 0, 0, 0.5]], "relaxed_in": "r²SCAN", "starting_structure": "a measured one from the Crystallography Open Database"}, "values": {"plasma_frequency_eV": 2.99, "rms_fermi_velocity_1e5_m_per_s": 2.27, "resistivity_times_mean_free_path_1e-16_ohm_m2": 14.4, "lowest_plasma_frequency_eV": 2.74, "highest_plasma_frequency_eV": 3.1, "resistivity_times_mean_free_path_along_best_axis_1e-16_ohm_m2": 13.6, "resistivity_times_mean_free_path_along_worst_axis_1e-16_ohm_m2": 16.4, "spin_polarisation_of_current_percent": 24}, "ground_state": {"method": "r²SCAN", "program": "our DFT code", "energy_above_hull_meV_per_atom": 6, "magnetic_order_without_4f_moments": "ferromagnetic", "kind_of_order_is_decided_in_this_method": false}, "notes_on_the_results": {"notes": ["The plasma frequency is 3.10 eV in the ab plane and 2.74 along c, with a root mean square of 2.99.", "The resistivity times λ is 13.6 × 10⁻¹⁶ Ω m² in the ab plane and 16.4 along c, with a harmonic mean of 14.4.", "The mean plasma frequency is 2.35 eV for the majority spin and 1.84 eV for the minority spin, which add in squares. In these sums the two spins have 0.29 and 0.48 states per eV and atom, with root-mean-square velocities of 2.92 and 1.76 × 10⁵ m/s. With one relaxation time, the current's spin polarisation is 24%, in favour of the majority spin.", "The remaining notes are on the crystal's structure and ground state.", "The magnetic order is undecided, since the lowest states are too close to rank with confidence. DFT often gives a metal weak moments, outside its 4f shells, that the real one lacks, so this one's may not be real. In the real crystal, ordered 4f spins can induce such weak moments, and set their order."]}, "run_times": {"this_property": ["Our DFT code, r²SCAN single point with band energies, 20 runs (26 atoms, 300 k-points, spin-polarised): from 47 s (bands at 36 k-points) to 2.0 min (bands at 160 k-points) on 16 vCPUs (AMD EPYC), summing to 31 min.", "BoltzTraP2, band interpolation and Boltzmann transport, 5 runs (26 atoms): from 8 s (35 bands, 36 irreducible k-points) to 25 s (36 bands, 1,179 irreducible k-points) on 4 vCPUs (AMD EPYC), summing to 59 s.", "Together these used 8.3 vCPU-hours."]}}